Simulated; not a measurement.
{"formula": "FeNi2Cu", "space_group": "I4/mmm", "property": "magnetocrystalline anisotropy and orbital moments", "method": {"name": "r²SCAN with spin–orbit coupling, in the projected form, by second variation, summed by tetrahedra", "program": "dft", "known_error": "On 20 ferromagnetic metals in our tests, given their measured structures and orders, it had the measured easy direction for 16 and the anisotropy constant within a factor of two for 10, but another order can reverse its sign. r²SCAN has no unique form for spins that can tilt. On 60 random magnets with small cells, in the DFT code but with smearing, older PAW data and coarser k-meshes, the spin–orbit part in its multicollinear form, which we trust less, differed from the projected form's by a median of 21%, and had the other sign for 6. In the projected form, second variation came within 10% of self-consistent runs for 56 of the 58 of those that had both."}, "notes": ["The anisotropy is for 0 K, and includes the dipolar energy. We haven't tested the orbital moments against measurements.", "The remaining notes are on the crystal's structure and ground state.", "r²SCAN puts the magnetic metals Cr, Fe and Co too low in energy beside many of their compounds, so one that has been made can seem unstable, most of all where that element is among its competing phases.", "r²SCAN can give a metal moments that are too large, or that the real one lacks, and can choose the wrong order."], "structure": {"cell": {"a": 3.621, "c": 6.747}, "sites": [["Fe", "2a", 0, 0, 0], ["Ni", "4d", 0, 0.5, 0.25], ["Cu", "2b", 0, 0, 0.5]], "relaxed_in": "r²SCAN", "starting_structure": "a calculated one from the Alexandria database"}, "values": {"anisotropy_constant_MJ_per_m3": -0.36, "anisotropy_energy_meV_per_magnetic_atom": -0.033, "easy_plane_at_right_angles_to": "c", "direction_is_clear_of_the_k_point_error": true, "field_that_turns_it_out_of_the_plane_T": 0.82, "spin_magnetisation_T": 1.11, "orbital_moments_μB": {"spins along c": {"Fe": 0.055, "Ni": 0.039, "Cu": 0.004}, "spins along a": {"Fe": 0.053, "Ni": 0.037, "Cu": 0.004}}}, "ground_state": {"method": "r²SCAN", "program": "dft", "energy_above_hull_meV_per_atom": 39, "magnetic_order": "ferromagnetic"}, "notes_on_the_results": {"notes": ["Spin–orbit coupling is added to the collinear state by second variation. In r²SCAN the spin moments within atomic spheres are Fe 3.12, Ni 0.66, Cu 0.04 μB. The magnetic atoms are taken to be those of Fe and Ni.", "The spins lie in the plane at right angles to c. Along c they cost 0.0333 meV per magnetic atom more, so K = −0.362 MJ/m³, to within about 0.016 from the k-points and how they are summed.", "In meV per magnetic atom, the energy along a less that along c is made of −0.0398 from spin–orbit coupling in second variation with smearing, +0.0024 from removing the smearing and +0.0041 from the dipolar fields between the atoms (without a sample's shape). Half the change in each element's spin–orbit energy is Fe −0.0198, Ni −0.0182, Cu −0.0011. That splits what two elements cause together equally between them, and would add up to the first part if second order were exact.", "Orbital moments are means over a site's atoms, projected on orthogonalised (Löwdin) atomic orbitals, in second variation, and positive where parallel to the atom's spin.", "As a magnet it has no easy axis, and so no magnetic hardness.", "The dipolar part is summed over the spin density of the run without spin–orbit coupling. It leaves out each atom's field on itself, taking an atom to be all the points that lie nearest to it. With touching spheres as the atoms, it would be +0.0040 meV per magnetic atom, in place of +0.0041.", "In its projected form, r²SCAN sees the spin density only along the direction that is being tested, so a tilt of the spins away from that direction has no exchange field.", "The finest k-mesh has 6,912 points. The directions' energies are summed on it by tetrahedra, which have no smearing but converge more slowly with the k-mesh. The density, the spin and orbital moments and the elements' shares have a Gaussian smearing of 0.1 eV. The PAW data and the cutoff, of 561 eV, are the defaults of the DFT code."]}, "run_times": {"this_property": ["r²SCAN single point (4 atoms, 864 k-points, spin-polarised): 12 s on 4 vCPUs (Intel Xeon).", "NumPy and SciPy, dipolar sum over the spin density: 2 s on 4 vCPUs (Intel Xeon).", "r²SCAN single point with force-theorem magnetic anisotropy, continued from the converged state (4 atoms, 864 k-points, 6,912-point k-mesh for the non-self-consistent bands, spin-polarised): 81 s on 4 vCPUs (Intel Xeon).", "Together these used 6.3 vCPU-minutes."]}}